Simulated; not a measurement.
{"formula": "Mn2TaGe", "space_group": "I4/mmm", "property": "relaxed structure and formation energy", "method": {"name": "r²SCAN", "program": "dft", "known_error": "On magnetic metals in our tests, it missed measured formation enthalpies by 0.08 eV per atom and volumes by 2% on average. Its competing phases and elements may have used any of our builds. Put on one zero, their energies agreed within 0.13 meV per atom in nine of ten, but about one magnetic run in fifty ended in another state."}, "notes": ["A learned potential took the relaxation's first steps, and DFT finished it. No distortion of lower symmetry was looked for, except any that an order of spins or orbitals brings, so the crystal may be unstable against one.", "The values with spin–orbit coupling rest on a further run, with no atom moved and the spins started along c. All the others leave it out.", "The hull is built from a list of measured and predicted phases of these elements, in the same method. Most of those were relaxed by a learned potential and then loosely by DFT, which in a few left the potential's cell as it was.", "In our tests the cohesive energies of 22 transition metals missed by 0.4 eV per atom on average, and a compound carries its elements' errors in proportion.", "The states at the Fermi level are averaged over about 0.1 eV.", "r²SCAN can give a metal moments that are too large, or that the real one lacks, and can choose the wrong order.", "r²SCAN's large moments on Mn made several metals' volumes over 5% too large in our tests."], "caution": "Some of these results are doubtful; see the notes after them.", "values": {"formation_energy_eV_per_atom": -0.082, "energy_above_hull_meV_per_atom": 171, "cohesive_energy_eV_per_atom": 4.65, "band_gap_eV": 0.0, "states_at_fermi_level_per_eV_per_atom": 0.61, "unenhanced_sommerfeld_coefficient_mJ_per_K2_per_mol_of_atoms": 1.44, "density_g_per_cm3": 10.08, "volume_Å3_per_atom": 14.96, "magnetic_order": "antiferromagnetic", "kind_of_order_is_decided_in_this_method": false, "net_moment_μB_per_formula_unit": 0.0, "formation_energy_with_spin_orbit_eV_per_atom": -0.08, "band_gap_with_spin_orbit_eV": 0.0, "states_at_fermi_level_with_spin_orbit_per_eV_per_atom": 0.63, "dimensions_of_bonding": 3, "is_polar": false, "nearest_neighbours_Å": {"Mn–Mn": 2.68, "Ta–Ge": 2.68}, "neighbours": {"Mn": "4 Mn at 2.68 Å, 4 Ta at 2.82 Å and 4 Ge at 2.82 Å [cuboctahedron]", "Ta": "4 Ge at 2.68 Å and 8 Mn at 2.82 Å [cuboctahedron]", "Ge": "4 Ta at 2.68 Å and 8 Mn at 2.82 Å [cuboctahedron]"}, "shortest_distances_of_other_pairs_Å": {"Ta–Ta": 3.79, "Ge–Ge": 3.79}, "lowest_mixture_of_other_formulas": [{"formula": "TaMnGe", "space_group": "P-62m", "share_of_atoms": 0.75, "formation_energy_eV_per_atom": -0.337, "structure_is_from": "the Materials Project"}, {"formula": "Mn", "share_of_atoms": 0.25}], "energy_above_that_mixture_meV_per_atom": 171}, "structure": {"cell": {"a": 3.79, "c": 8.332}, "sites": [["Mn", "4d", 0, 0.5, 0.25], ["Ta", "2a", 0, 0, 0], ["Ge", "2b", 0, 0, 0.5]], "relaxed_in": "r²SCAN", "before_relaxation": {"source": "a calculated one from the Alexandria database", "space_group": "Fm-3m", "cell": {"a": 5.954}, "sites": [["Mn", "8c", 0.25, 0.25, 0.25], ["Ta", "4a", 0, 0, 0], ["Ge", "4b", 0.5, 0.5, 0.5]]}}, "notes_on_the_results": {"notes": ["The crystal's relaxation began in space group Fm-3m with 4 atoms in the primitive cell, and didn't keep that symmetry.", "The formation energy is relative to antiferromagnetic δ-Mn (lower in r²SCAN than its usual form), bcc Ta and diamond Ge.", "Another structure of this formula, one from the Materials Project in space group Fm-3m, lies 1 meV per atom above the crystal, which counts as a tie, and its volume is about 3% smaller.", "The magnetic order is undecided, since the lowest states are too close to rank with confidence.", "Against the structure on which the magnetic orders were first compared, the lowest one's relaxation strains the crystal by up to 24.8%."]}, "run_times": {"relaxation_and_ground_state": ["The learned potential PET-OMat, first guess at the structure, which DFT may not use (4 atoms): 9 s on 4 vCPUs (AMD EPYC).", "r²SCAN single point, 7 runs (spin-polarised): from 5 s (4 atoms, 6×6×6 k-mesh) to 47 s (4 atoms, 1,024 k-points, light settings) on 4 vCPUs (AMD EPYC), summing to 1.8 min.", "r²SCAN relaxation, 4 runs (4 atoms, spin-polarised): from 9 s (8×8×8 k-mesh, 5 steps) to 17 s (9×9×9 k-mesh, 6 steps) on 4 vCPUs (AMD EPYC), summing to 55 s.", "r²SCAN relaxation, 9 runs (spin-polarised): from 7 s (8 atoms, 392 k-points, 5 steps) to 22 s (8 atoms, 360 k-points, 13 steps) on 16 vCPUs (AMD EPYC), summing to 1.8 min.", "r²SCAN single point, 20 runs (spin-polarised): from 6 s (4 atoms, 9×9×9 k-mesh, light settings) to 24 s (8 atoms, 512 k-points, light settings) on 4 vCPUs (AMD EPYC), summing to 4.7 min.", "r²SCAN single point with band energies (8 atoms, 726 k-points, bands at 186 k-points, spin-polarised): 14 s on 16 vCPUs (AMD EPYC).", "r²SCAN single point with density of states (8 atoms, 144 k-points, 1,152-point k-mesh for the density of states, spin-polarised): 21 s on 4 vCPUs (AMD EPYC).", "r²SCAN+SOC single point with density of states (8 atoms, 144 k-points, 1,152-point k-mesh for the density of states): 21 s on 16 vCPUs (AMD EPYC).", "Together these used 69 vCPU-minutes."]}}